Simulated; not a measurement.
{"formula": "RbAgGeF6", "space_group": "P312", "property": "band gap", "method": {"name": "HSE06, without phonons or spin–orbit coupling, but for the values that name the coupling", "program": "dft"}, "notes": ["The change that spin–orbit coupling makes to the gap is from HSE06 made self-consistent with it."], "structure": {"cell": {"a": 5.867, "c": 5.489}, "sites": [["Rb", "1a", 0, 0, 0], ["Ag", "1d", "1/3", "2/3", 0.5], ["Ge", "1f", "2/3", "1/3", 0.5], ["F", "6l", 0.4164, 0.0792, 0.689]], "relaxed_in": "r²SCAN", "starting_structure": "a calculated one from the Alexandria database"}, "values": {"band_gap_eV": 5.0, "gap_type": "direct", "valence_top_at": "Γ", "conduction_bottom_at": "Γ", "least_direct_gap_eV": 5.0, "band_gap_with_spin_orbit_eV": 4.87, "least_direct_gap_with_spin_orbit_eV": 4.87}, "ground_state": {"method": "r²SCAN", "program": "dft", "energy_above_hull_meV_per_atom": 23, "band_gap_eV": 3.48, "magnetic_order": "none"}, "notes_on_the_results": {"notes": ["The valence bands are as high at A, to within 0.01 eV."], "on_the_method": {"known_error": "In our tests on ten ionic halides to which it gave 4 to 6 eV, HSE06 was 1.1 to 2.6 eV narrower than the measured band gap."}}, "run_times": {"this_property": ["HSE06 single point (9 atoms, 4×4×4 k-mesh): 14 s on 16 vCPUs (AMD EPYC).", "r²SCAN+SOC single point with band energies (9 atoms, 4×4×4 k-mesh, with a search for the band edges over many further k-points): 7 s on 16 vCPUs (AMD EPYC).", "HSE06+SOC single point with band energies (9 atoms, 4×4×4 k-mesh, bands at 1 k-point): 82 s on 16 vCPUs (AMD EPYC).", "Together these used 27 vCPU-minutes."]}}